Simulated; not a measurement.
{"formula": "BaMg6Ga4", "space_group": "P-6m2", "property": "relaxed structure and formation energy", "method": {"name": "r²SCAN", "program": "dft", "known_error": "On alloys and other crystals with few anions or none in our tests, it missed measured formation enthalpies by 0.05 eV per atom and volumes by 1.5% on average. Its competing phases and elements may have used one too. Put on one zero, their energies agreed within 0.13 meV per atom in nine of ten, but about one magnetic run in fifty ended in another state."}, "notes": ["A learned potential took the relaxation's first steps, and DFT finished it. No distortion of lower symmetry was looked for, except any that an order of spins or orbitals brings, so the crystal may be unstable against one.", "The hull is built from a list of measured and predicted phases of these elements, in the same method. Most of those were relaxed by a learned potential and then loosely by DFT, which in a few left the potential's cell as it was.", "The states at the Fermi level are averaged over about 0.1 eV.", "A label such as Mg1 counts that element's sites, in the structure's order.", "The formation energy is relative to bcc Ba, hcp Mg and α-Ga.", "Our list of phases has no other structure of this formula, so none was compared."], "structure": {"cell": {"a": 7.92, "c": 4.492}, "sites": [["Ba", "1a", 0, 0, 0], ["Mg", "3j", 0.5328, 0.4672, 0], ["Mg", "3k", 0.2066, 0.7934, 0.5], ["Ga", "1c", "1/3", "2/3", 0], ["Ga", "3k", 0.7904, 0.2096, 0.5]], "relaxed_in": "r²SCAN", "before_relaxation": {"source": "a calculated one from the Open Quantum Materials Database", "space_group": "P-6m2", "cell": {"a": 7.974, "c": 4.515}, "sites": [["Ba", "1a", 0, 0, 0], ["Mg", "3j", 0.5332, 0.4668, 0], ["Mg", "3k", 0.2059, 0.7941, 0.5], ["Ga", "1c", "1/3", "2/3", 0], ["Ga", "3k", 0.7912, 0.2088, 0.5]]}}, "values": {"formation_energy_eV_per_atom": -0.27, "energy_above_hull_meV_per_atom": 0, "cohesive_energy_eV_per_atom": 2.42, "band_gap_eV": 0.0, "states_at_fermi_level_per_eV_per_atom": 0.28, "unenhanced_sommerfeld_coefficient_mJ_per_K2_per_mol_of_atoms": 0.65, "density_g_per_cm3": 3.82, "volume_Å3_per_atom": 22.18, "magnetic_order": "none", "dimensions_of_bonding": 3, "is_polar": false, "nearest_neighbours_Å": {"Mg–Ga": 2.74, "Ba–Mg": 3.62}, "neighbours": {"Ba": "12 Mg (6 at 3.62 and 6 at 3.99 Å) and 6 Ga at 3.65 Å", "Mg1": "5 Ga (1 at 2.74 and 4 at 2.86 Å), 6 Mg (2 at 3.18 and 4 at 3.29 Å) and 2 Ba at 3.99 Å", "Mg2": "4 Ga (2 at 2.84 and 2 at 2.86 Å), 6 Mg (2 at 3.01 and 4 at 3.29 Å) and 2 Ba at 3.62 Å", "Ga1": "9 Mg (3 at 2.74 and 6 at 2.84 Å)", "Ga2": "6 Mg at 2.86 Å, 2 Ga at 2.94 Å and 2 Ba at 3.65 Å"}, "lowest_mixture_of_other_formulas": [{"formula": "Mg5Ga2", "space_group": "Ibam", "share_of_atoms": 0.53, "formation_energy_eV_per_atom": -0.142, "structure_is_from": "the Materials Project"}, {"formula": "BaMg2Ga2", "space_group": "I4/mmm", "share_of_atoms": 0.379, "formation_energy_eV_per_atom": -0.389, "structure_is_from": "OQMD"}, {"formula": "BaMgGa4", "space_group": "Pbam", "share_of_atoms": 0.091, "formation_energy_eV_per_atom": -0.439, "structure_is_from": "Alexandria"}], "energy_above_that_mixture_meV_per_atom": -8}, "notes_on_the_results": {"notes": ["The relaxed crystal is itself among the listed phases, one from OQMD.", "No moments survive from a start with parallel spins."]}, "run_times": {"relaxation_and_ground_state": ["The learned potential PET-MAD, first guess at the structure, which DFT may not use (11 atoms): 9 s on 4 vCPUs (AMD EPYC).", "r²SCAN single point, 4 runs (11 atoms): from 11 s (200 k-points, light settings) to 24 s (539 k-points) on 4 vCPUs (AMD EPYC), summing to 76 s.", "r²SCAN relaxation, 2 runs (11 atoms): 10 s (200 k-points, 5 steps) and 13 s (539 k-points, 4 steps) on 16 vCPUs (AMD EPYC).", "r²SCAN single point with band energies (11 atoms, 225 k-points, bands at 116 k-points): 18 s on 16 vCPUs (AMD EPYC).", "Together these used 17 vCPU-minutes."]}}